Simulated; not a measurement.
{"title": "Pd dissolved in Re", "series": ["Guests in Re, on the host's site", "Pd in elemental metals, on the host's site"], "method": "Plane-wave PAW DFT in our DFT code, in a neutral periodic cell of the ideal crystal, of fixed size, at 0 K, with no zero-point energy or spin–orbit coupling. The learned potential PET-OMat-S 1.0 proposed starting structures, and gives none of the values. r²SCAN relaxed them with quicker settings: a 2×2×2 k-mesh, a smearing of 0.2 eV, coarser grids, larger cores for a host's late metals, and plane waves that fade out around 390 eV. r²SCAN's energies are single points at those structures, on a 6×6×5 mesh (interpolated from a coarser one) with that cutoff at 450 eV and a search for lower electronic and magnetic states, and are extrapolated from a smearing of 0.1 eV to none. PBEsol, RPBE and optB86b-vdW gave single points on the coarse mesh, with spin only where r²SCAN has moments and with those structures stretched to each one's own lattice, and take r²SCAN's correction for the mesh.", "definitions": "A solution energy is that of putting one guest atom in the crystal, and is positive where that costs energy. The guest comes from face-centred cubic Pd. A removed host atom joins the host. A relaxation volume is by how much the defect would swell the crystal at a fixed shape (which the bulk modulus also assumes), from the cell's pressure. The strain energy is roughly what that swelling would take off the solution energy, and hasn't been taken off. A route's highest saddle includes the making of any vacancy, and so is its activation energy in equilibrium, along its easiest direction. Routes and sites that aren't listed aren't compared, and may be lower.", "known_errors": "These solution energies haven't been checked against measurements. In metals, solutes' activation energies by vacancies were on average 6% off the measured ones, and their differences 74%. That misses our mark for the differences. In tests, a final mesh 1.6 times as dense moved 9 solution energies by 0.03 eV on average (0.9% of their size, and 0.06 eV at most). Cells of twice the size moved 15 solution energies by 0.05 eV on average (1.4% of their size, and 0.19 eV at most). VASP in our DFT code's place moved 9 solution energies by 0.01 eV on average (0.3% of their size, and 0.03 eV at most).", "host": {"name": "Re", "structure": "hexagonal close-packed", "space_group": "P6_3/mmc (194)", "r²SCAN lattice constants, Å": [2.759, 2.759, 4.46], "r²SCAN bulk modulus, GPa": 387, "supercell": "96 sites, at least 11.04 Å from their images"}, "sites": {"on the Re site": {"solution energy, eV": {"r²SCAN": 0.07, "PBEsol": 0.01, "RPBE": 0.14, "optB86b-vdW": 0.08}, "agreement": "r²SCAN, PBEsol, RPBE and optB86b-vdW put it from 0.01 to 0.14 eV, a spread of 186% of r²SCAN's value.", "in r²SCAN": {"guest's nearest atoms' distances, Å": {"Re": [2.74, 2.74, 2.74, 2.74, 2.74, 2.74, 2.76, 2.76, 2.76, 2.76, 2.76, 2.76]}, "guest's Bader charge, e": -0.52, "guest's Bader volume, Å³": 14.3, "guest's moment, μB": 0.0, "relaxation volume, Å³": -0.6, "those distances in the perfect crystal, Å": {"Re": [2.74, 2.74, 2.74, 2.74, 2.74, 2.74, 2.76, 2.76, 2.76, 2.76, 2.76, 2.76]}, "guest's distance from the site, Å": 0.0, "largest move of a host atom, Å": 0.07, "strain energy of the fixed cell, eV": 0.0, "atoms around the guest (x y z from it, Å)": "Re 0.01 1.59 -2.23; Re -1.38 -0.80 -2.23; Re -1.38 -0.80 2.23; Re 0.01 1.59 2.23; Re 1.38 -0.80 -2.23; Re 1.38 -0.80 2.23; Re -1.40 -2.37 0.00; Re 1.36 2.40 0.00; Re -1.36 2.40 0.00; Re -2.76 -0.02 0.00; Re 1.40 -2.38 0.00; Re 2.76 -0.02 0.00"}}}, "compared": {"each route's highest saddle over the guest on its lowest site, eV": {"by vacancies": {"r²SCAN": 5.04, "PBEsol": 5.35, "RPBE": 4.73, "optB86b-vdW": 5.06}}}, "run_times": ["r²SCAN relaxation of the perfect supercell, in our DFT code (96 atoms): 49 s on 16 vCPUs (AMD EPYC).", "r²SCAN single points at the full cutoff, on the fine mesh with a search for lower electronic states, and on the coarse mesh, in our DFT code (96 atoms): 520 s on 16 vCPUs (AMD EPYC).", "single points in PBEsol, RPBE, optB86b-vdW, in our DFT code (96 atoms): 114 s on 8 vCPUs (AMD EPYC).", "relaxations of a reference crystal or molecule in each functional, in our DFT code, 4 runs (1 to 2 atoms): 7 to 15 s each on 8 vCPUs (AMD EPYC, Intel Xeon).", "a search for single sites' forms with the learned potential PET-OMat-S 1.0, which only proposes structures (96 atoms): 36 s on 4 vCPUs (AMD EPYC).", "r²SCAN relaxations of one site, in our DFT code (96 atoms): 83 s on 8 vCPUs (AMD EPYC 9755).", "r²SCAN single points at the full cutoff, on the fine mesh with a search for lower electronic states, and on the coarse mesh, in our DFT code (96 atoms): 31 s on one H100.", "single points in PBEsol, RPBE, optB86b-vdW, in our DFT code (96 atoms): 12 s on one H100."]}